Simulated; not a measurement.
{"formula": "SnS2", "space_group": "Fd-3m", "property": "infrared spectrum", "method": {"name": "r²SCAN, from the harmonic vibrations at Γ and the Born charges", "program": "dft", "known_error": "In our tests of r²SCAN on 200 measured infrared and Raman lines of 41 crystals, half of the frequencies were within 1.6% and nine in ten within 7%, soft ones worst, but no intensity was compared with a measurement."}, "notes": ["By symmetry, the optical modes are A1g + Eg + 2T2g, seen in Raman spectra alone; 3T1u, seen in infrared spectra alone; and 2A2u + 2Eu + T1g + 2T2u, seen in neither.", "The lines are at their harmonic, transverse frequencies. Stability away from Γ wasn't calculated. Intensities are areas, averaged over directions and for a mole of the formula as it's written. A relative one has the largest as 100, and is null where symmetry forbids the line. Only the main shares of the kinetic energy are given. A line with no motion named may still stretch bonds.", "The values leave out spin–orbit coupling.", "The remaining notes are on the crystal's structure and ground state.", "The gap in r²SCAN is typically 20 to 30% too narrow, by our tests."], "structure": {"origin_choice": 2, "cell": {"a": 10.44}, "sites": [["Sn", "16c", 0, 0, 0], ["S", "32e", 0.2469, 0.2469, 0.2469]], "relaxed_in": "r²SCAN", "starting_structure": "a calculated one from the Materials Project"}, "values": {"infrared_active_lines": 3, "strongest_line_cm-1": 233, "its_intensity_km_per_mol": 783, "total_intensity_km_per_mol": 1095, "highest_polar_longitudinal_frequency_cm-1": 336, "lines": [{"frequency_cm-1": 64, "symmetry": "T2u", "relative_intensity": null, "raman_active": false, "kinetic_energy": "Sn 82%, S 18%"}, {"frequency_cm-1": 108, "symmetry": "Eu", "relative_intensity": null, "raman_active": false, "kinetic_energy": "Sn 94%"}, {"frequency_cm-1": 134, "symmetry": "T1u", "relative_intensity": 24, "raman_active": false, "kinetic_energy": "Sn 80%, S 20%"}, {"frequency_cm-1": 179, "symmetry": "T1g", "relative_intensity": null, "raman_active": false, "kinetic_energy": "S 100%"}, {"frequency_cm-1": 205, "symmetry": "Eg", "relative_intensity": null, "raman_active": true, "kinetic_energy": "S 100%"}, {"frequency_cm-1": 216, "symmetry": "A2u", "relative_intensity": null, "raman_active": false, "kinetic_energy": "Sn 92%"}, {"frequency_cm-1": 233, "symmetry": "T1u", "relative_intensity": 100, "raman_active": false, "kinetic_energy": "S 81%, Sn 19%", "motion": "stretches Sn–S"}, {"frequency_cm-1": 237, "symmetry": "T2u", "relative_intensity": null, "raman_active": false, "kinetic_energy": "S 82%, Sn 18%", "motion": "stretches Sn–S"}, {"frequency_cm-1": 248, "symmetry": "T2g", "relative_intensity": null, "raman_active": true, "kinetic_energy": "S 100%"}, {"frequency_cm-1": 291, "symmetry": "Eu", "relative_intensity": null, "raman_active": false, "kinetic_energy": "S 94%", "motion": "stretches Sn–S"}, {"frequency_cm-1": 305, "symmetry": "T2g", "relative_intensity": null, "raman_active": true, "kinetic_energy": "S 100%"}, {"frequency_cm-1": 319, "symmetry": "T1u", "relative_intensity": 16, "raman_active": false, "kinetic_energy": "S 64%, Sn 36%", "motion": "stretches Sn–S"}, {"frequency_cm-1": 320, "symmetry": "A2u", "relative_intensity": null, "raman_active": false, "kinetic_energy": "S 92%", "motion": "stretches Sn–S"}, {"frequency_cm-1": 322, "symmetry": "A1g", "relative_intensity": null, "raman_active": true, "kinetic_energy": "S 100%"}]}, "ground_state": {"method": "r²SCAN", "program": "dft", "energy_above_hull_meV_per_atom": 0, "magnetic_order": "none"}, "notes_on_the_results": {"notes": ["The Born charges, as means over directions and each element's atoms, are 3.75 for Sn and −1.87 for S. A flat surface's strongest phonon polariton, at which the permittivity is −1, lies at 279 cm⁻¹."]}, "run_times": {"this_property": ["r²SCAN DFPT Γ-point phonons, permittivity and Born charges with their ground state (12 atoms, 4×4×4 k-mesh, 4×4×4 k-mesh for the field's response in a reduced basis): 2.1 min on 16 vCPUs (AMD EPYC)."]}}